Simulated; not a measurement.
{"formula": "BiAmO3", "space_group": "C2/m", "property": "relaxed structure and formation energy", "method": {"name": "r²SCAN", "program": "dft", "known_error": "On compounds of Pa to Cm in our tests, with or without rVV10, it missed over 50 measured formation enthalpies by 0.07 to 0.08 eV per atom and 147 volumes by 2.2% on average."}, "notes": ["DFT took every step of the relaxation. No distortion of lower symmetry was looked for, except any that an order of spins or orbitals brings, so the crystal may be unstable against one.", "The values with spin–orbit coupling rest on a further run, with no atom moved and the spins started along c. All the others leave it out. With Pa to Cm we haven't tested the coupling's effect on the formation energy against measurement, and it can differ much between functionals and between programs.", "The hull is built from a list of measured and predicted phases of these elements, in the same method. Most of those were relaxed by a learned potential and then loosely by DFT, which in a few left the potential's cell as it was.", "In our tests the cohesive energies of Th to Cm missed by up to 1 eV per atom.", "Without spin–orbit coupling, which lowers free atoms of Tl, Pb, Bi and Po, the cohesive energy is too high.", "The density takes Am's mass number as 243.", "A label such as O1 counts that element's sites, in the structure's order.", "Nearly all the compounds of Am from which the hull is built are copies of like elements' compounds, so a missing competing phase is likelier than usual.", "A partly filled 5f shell has several states in r²SCAN, and a calculation can end in one that is up to 0.1 eV per atom above the lowest, with another gap and another ranking of the magnetic orders. In our tests against measurement, r²SCAN bound trivalent americium too weakly, by about 0.8 eV for each Am atom, and tetravalent by 0.4. So it can make americium divalent where it really isn't.", "The moments on americium are the spins alone, without the orbital moment. In trivalent americium, the usual kind, the orbital moment cancels the spin, so americium may really have no moment.", "Americium has no stable isotope, so this crystal is radioactive.", "Its gap is called direct or indirect in the zone of the magnetic cell, which is twice as large as the crystal's primitive cell and folds its bands. r²SCAN puts the filled 5f levels of americium too high and the empty ones too low, so the real gap may be much wider than r²SCAN's, as it was by 1.5 to 2 eV in our tests of three dioxides.", "Its two gaps alone don't show whether spin–orbit coupling has inverted the bands.", "With spin–orbit coupling a gap in r²SCAN is usually too narrow, unless the bands are inverted, so it needn't be nearer the real one than the gap without.", "r²SCAN can choose the wrong magnetic order, or give one to a crystal that really has none."], "caution": "Some of these results are doubtful; see the notes after them.", "values": {"formation_energy_eV_per_atom": -2.246, "energy_above_hull_meV_per_atom": 50, "cohesive_energy_eV_per_atom": 4.86, "band_gap_eV": 0.36, "gap_is_direct": false, "least_direct_gap_eV": 0.39, "density_g_per_cm3": 9.79, "volume_Å3_per_atom": 16.96, "magnetic_order": "antiferromagnetic", "kind_of_order_is_decided_in_this_method": true, "net_moment_μB_per_formula_unit": 0.0, "formation_energy_with_spin_orbit_eV_per_atom": -2.199, "band_gap_with_spin_orbit_eV": 0.22, "dimensions_of_bonding": 3, "is_polar": false, "nearest_neighbours_Å": {"Bi–O": 2.14, "Am–O": 2.33}, "neighbours": {"Bi": "5 O (4 at 2.14 to 2.32 and 1 at 2.65 Å)", "Am": "7 O at 2.33 to 2.47 Å", "O1": "2 Bi at 2.14 and 2.65 Å and 2 Am at 2.43 Å", "O2": "1 Bi at 2.32 Å and 3 Am (1 at 2.33 and 2 at 2.42 Å)", "O3": "2 Bi at 2.21 Å and 2 Am at 2.40 and 2.47 Å"}, "shortest_distances_of_other_pairs_Å": {"Am–Am": 3.66, "Bi–Am": 3.73, "Bi–Bi": 3.83}, "lowest_mixture_of_other_formulas": [{"formula": "Am11O20", "space_group": "P-1", "share_of_atoms": 0.564, "formation_energy_eV_per_atom": -3.176, "structure_is_by_analogy": true}, {"formula": "Bi2O3", "space_group": "P2_1/c", "share_of_atoms": 0.394, "formation_energy_eV_per_atom": -1.284, "structure_is_from": "the Materials Project"}, {"formula": "Bi", "share_of_atoms": 0.042}], "energy_above_that_mixture_meV_per_atom": 50}, "structure": {"cell": {"a": 12.985, "b": 3.917, "c": 6.919, "beta": 105.45}, "sites": [["Bi", "4i", 0.1108, 0, 0.3644], ["Am", "4i", 0.3729, 0, 0.0866], ["O", "4i", 0.0604, 0, 0.7115], ["O", "4i", 0.1971, 0, 0.1114], ["O", "4i", 0.4305, 0, 0.7843]], "relaxed_in": "r²SCAN", "before_relaxation": {"source": "a guess, made by putting other elements into another crystal's structure, with its cell estimated from like compounds, by learned potentials and a fit to DFT's volumes", "left_out_as_compressed": true, "compared_with": "the relaxed cell, which is over 3% larger"}}, "notes_on_the_results": {"notes": ["The crystal's relaxation moved far from the starting structure.", "Through its 5 O, Bi shares edges with 1 Bi and 4 Am, and corners with 2 Bi (Bi–O–Bi 125°) and 3 Am. Through its 7 O, Am shares edges with 4 Bi and 5 Am, and corners with 3 Bi.", "The strongest bonds, judged by their lengths, form a three-dimensional network, which would be layers without the Bi–O bonds of 2.65 Å or more.", "The formation energy is relative to rhombohedral Bi, distorted double hcp Am (antiferromagnetic in r²SCAN, unlike the real metal) and O₂ molecules.", "Another structure of this formula, one built by analogy with a form of SmBiO₃, in space group C2/m too but with its atoms arranged differently, lies 14 meV per atom above the crystal."]}, "run_times": {"relaxation_and_ground_state": ["r²SCAN single point, 4 runs (10 atoms, spin-polarised): from 25 s (60 k-points) to 43 s (80 k-points, light settings) on 4 vCPUs (Intel Xeon), summing to 2.4 min.", "r²SCAN single point, 11 runs (spin-polarised): from 7 s (20 atoms, 40 k-points, light settings) to 40 s (10 atoms, 288 k-points) on 16 vCPUs, summing to 3.3 min.", "r²SCAN relaxation, 5 runs (spin-polarised): from 38 s (10 atoms, 240 k-points, 2 steps) to 4.9 min (10 atoms, 135 k-points, 28 steps) on 16 vCPUs, summing to 11 min.", "r²SCAN single point with band energies, 3 runs (20 atoms, spin-polarised): from 30 s (40 k-points, bands at 11 k-points) to 80 s (120 k-points, bands at 129 k-points) on 16 vCPUs (Intel Xeon), summing to 2.6 min.", "r²SCAN+SOC single point with band energies, 2 runs (20 atoms, 40 k-points): 5.5 min (bands at 11 k-points) and 32 min (with a search for the band edges over many further k-points) on 16 vCPUs (Intel Xeon).", "Together these used 15 vCPU-hours."]}}